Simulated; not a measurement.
{"material": "amorphous Y₀.₉Be₀.₁O₁.₄₅ on GaN", "family": "amorphous insulators on GaN and silicon carbide", "design": {"channel": "GaN", "host": "Y", "guest": "Be", "share": 0.1, "nitrogen": 0}, "what": "one periodic stack of amorphous Y₀.₉Be₀.₁O₁.₄₅ and GaN(0001), with two interfaces", "formula": "Be4Ga120Y38H18N120O70", "method": "Quenched from the melt with the learned potential PET-MAD, and partly relaxed in r²SCAN with the channel's inner planes held. The barriers use this stack's line-up, HSE06 edges for the channel, and dielectric-dependent PBE0 edges for the vibrating glass. The channel is two mirrored halves, whose backs are capped with hydrogen and face each other across a gap.", "check_against_measurements": {"summary": "Barriers for holes were compared with 18 photoemission values from three groups, mostly of simple oxides on GaN. A change of insulator within one group's values was 0.63 eV off, against 1.03 eV for predicting no change, but among the metal oxides alone it was hardly better than predicting no change. Barriers for electrons failed the same check (1.6 eV off, no better than no change), and oxynitrides, the interface's own dipole and the other properties are unchecked.", "properties": {"barrier for holes": {"bar": "missed, with an error in a change of 0.63 eV, where 0.5 was allowed and predicting no change gives 1.03", "least_change_taken_as_resolved": "0.65 eV"}}, "failed": {"barrier for electrons": "an error in a change of 1.63 eV, against a bar of 0.50 and 1.60 for predicting no change"}}, "known_limit": "Against 12 measured cases on GaN and SiC, ten of this method's conduction edges were within about 0.8 eV, as often high as low. MgO's was about 3 eV too low, and that of an oxide of Al and Ti 1.5 eV too high. So a change in the barrier for electrons between insulators was no better than predicting none.", "caveats": ["By our own rule, a cell is partly crystallised if its cations' strongest Bragg peak is over half a perfect crystal's. Glassy ones have 0.15 to 0.4 of it, and some lie between.", "The hybrid's gaps of these glasses can miss those of real films by about 2 eV either way. Silica's is 9.9 eV against a measured 8.9 (Afanas'ev and Stesmans, 2000), and MgO's barriers on GaN are 2.3 eV for holes and 0.1 for electrons, against a measured 1.2 and 2.8 (Supardan and colleagues, 2019)."], "quench_ps": 13.8, "partly_crystallised": false, "strongest_bragg_peak_of_the_cations": 0.279, "barriers_ev": {"electrons": 0.681, "holes": 1.883}, "r2scan_gap_at_one_k_point_ev": 2.386, "largest_force_left_ev_angstrom": 0.129, "structure_from_learned_potential": {"lattice_angstrom": [[9.567, 5.524, 0.0], [-9.567, 5.524, 0.0], [0.0, 0.0, 45.923]], "sites_fractional": [["Ga", 0.0049, 0.5038, 0.6113], ["Ga", 0.163, 0.8376, 0.6104], ["Ga", 0.9955, 0.9986, 0.6118], ["Ga", 0.1674, 0.3353, 0.6085], ["Ga", 0.3355, 0.6678, 0.6102], ["Ga", 0.3305, 0.1653, 0.6097], ["Ga", 0.499, 0.4978, 0.6103], ["Ga", 0.6626, 0.8298, 0.6129], ["Ga", 0.4968, 0.0021, 0.6122], ["Ga", 0.6641, 0.3328, 0.6103], ["Ga", 0.833, 0.662, 0.6142], ["Ga", 0.8256, 0.1653, 0.6102], ["N", 0.1689, 0.6713, 0.5972], ["N", 0.3314, 0.0008, 0.5967], ["N", 0.1627, 0.1639, 0.5964], ["N", 0.3342, 0.502, 0.5958], ["N", 0.501, 0.8364, 0.5976], ["N", 0.4973, 0.3319, 0.5962], ["N", 0.6669, 0.6652, 0.5985], ["N", 0.8281, 0.9972, 0.5977], ["N", 0.6616, 0.1659, 0.5962], ["N", 0.8352, 0.4995, 0.5975], ["N", 0.9937, 0.8313, 0.5975], ["N", 0.9982, 0.3334, 0.5973], ["Ga", 0.167, 0.6673, 0.5546], ["Ga", 0.3336, 0.0001, 0.5544], ["Ga", 0.1659, 0.1655, 0.5542], ["Ga", 0.3339, 0.5006, 0.5538], ["Ga", 0.5009, 0.8344, 0.555], ["Ga", 0.4998, 0.3332, 0.5541], ["Ga", 0.6675, 0.6669, 0.5553], ["Ga", 0.8325, 0.9991, 0.555], ["Ga", 0.6656, 0.1664, 0.5543], ["Ga", 0.8337, 0.5005, 0.555], ["Ga", 0.9985, 0.8327, 0.555], ["Ga", 0.9994, 0.3335, 0.5545], ["N", 0.0, 0.5, 0.5405], ["N", 0.1667, 0.8333, 0.5405], ["N", 0.0, 0.0, 0.5405], ["N", 0.1667, 0.3333, 0.5405], ["N", 0.3333, 0.6667, 0.5405], ["N", 0.3333, 0.1667, 0.5405], ["N", 0.5, 0.5, 0.5405], ["N", 0.6667, 0.8333, 0.5405], ["N", 0.5, 0.0, 0.5405], ["N", 0.6667, 0.3333, 0.5405], ["N", 0.8333, 0.6667, 0.5405], ["N", 0.8333, 0.1667, 0.5405], ["Ga", 0.0, 0.5, 0.4979], ["Ga", 0.1667, 0.8333, 0.4979], ["Ga", 0.0, 0.0, 0.4979], ["Ga", 0.1667, 0.3333, 0.4979], ["Ga", 0.3333, 0.6667, 0.4979], ["Ga", 0.3333, 0.1667, 0.4979], ["Ga", 0.5, 0.5, 0.4979], ["Ga", 0.6667, 0.8333, 0.4979], ["Ga", 0.5, 0.0, 0.4979], ["Ga", 0.6667, 0.3333, 0.4979], ["Ga", 0.8333, 0.6667, 0.4979], ["Ga", 0.8333, 0.1667, 0.4979], ["N", 0.1667, 0.6667, 0.4839], ["N", 0.3333, 1.0, 0.4839], ["N", 0.1667, 0.1667, 0.4839], ["N", 0.3333, 0.5, 0.4839], ["N", 0.5, 0.8333, 0.4839], ["N", 0.5, 0.3333, 0.4839], ["N", 0.6667, 0.6667, 0.4839], ["N", 0.8333, 1.0, 0.4839], ["N", 0.6667, 0.1667, 0.4839], ["N", 0.8333, 0.5, 0.4839], ["N", 0.0, 0.8333, 0.4839], ["N", 1.0, 0.3333, 0.4839], ["Ga", 0.1667, 0.6667, 0.4413], ["Ga", 0.3333, 1.0, 0.4413], ["Ga", 0.1667, 0.1667, 0.4413], ["Ga", 0.3333, 0.5, 0.4413], ["Ga", 0.5, 0.8333, 0.4413], ["Ga", 0.5, 0.3333, 0.4413], ["Ga", 0.6667, 0.6667, 0.4413], ["Ga", 0.8333, 1.0, 0.4413], ["Ga", 0.6667, 0.1667, 0.4413], ["Ga", 0.8333, 0.5, 0.4413], ["Ga", 0.0, 0.8333, 0.4413], ["Ga", 1.0, 0.3333, 0.4413], ["N", 0.0, 0.5, 0.4274], ["N", 0.1667, 0.8333, 0.4274], ["N", 0.0, 0.0, 0.4274], ["N", 0.1667, 0.3333, 0.4274], ["N", 0.3333, 0.6667, 0.4274], ["N", 0.3333, 0.1667, 0.4274], ["N", 0.5, 0.5, 0.4274], ["N", 0.6667, 0.8333, 0.4274], ["N", 0.5, 0.0, 0.4274], ["N", 0.6667, 0.3333, 0.4274], ["N", 0.8333, 0.6667, 0.4274], ["N", 0.8333, 0.1667, 0.4274], ["Ga", 0.0, 0.5, 0.3847], ["Ga", 0.1667, 0.8333, 0.3847], ["Ga", 0.0, 0.0, 0.3847], ["Ga", 0.1667, 0.3333, 0.3847], ["Ga", 0.3333, 0.6667, 0.3847], ["Ga", 0.3333, 0.1667, 0.3847], ["Ga", 0.5, 0.5, 0.3847], ["Ga", 0.6667, 0.8333, 0.3847], ["Ga", 0.5, 0.0, 0.3847], ["Ga", 0.6667, 0.3333, 0.3847], ["Ga", 0.8333, 0.6667, 0.3847], ["Ga", 0.8333, 0.1667, 0.3847], ["N", 0.1667, 0.6667, 0.3708], ["N", 0.3333, 1.0, 0.3708], ["N", 0.1667, 0.1667, 0.3708], ["N", 0.3333, 0.5, 0.3708], ["N", 0.5, 0.8333, 0.3708], ["N", 0.5, 0.3333, 0.3708], ["N", 0.6667, 0.6667, 0.3708], ["N", 0.8333, 1.0, 0.3708], ["N", 0.6667, 0.1667, 0.3708], ["N", 0.8333, 0.5, 0.3708], ["N", 0.0, 0.8333, 0.3708], ["N", 1.0, 0.3333, 0.3708], ["H", 0.3333, 1.0, 0.3486], ["H", 0.1667, 0.1667, 0.3486], ["H", 0.3333, 0.5, 0.3486], ["H", 0.5, 0.8333, 0.3486], ["H", 0.6667, 0.6667, 0.3486], ["H", 0.6667, 0.1667, 0.3486], ["H", 0.8333, 0.5, 0.3486], ["H", 0.0, 0.8333, 0.3486], ["H", 1.0, 0.3333, 0.3486], ["Ga", 0.9992, 0.4978, 0.9995], ["Ga", 0.1672, 0.8346, 0.9981], ["Ga", 0.0018, 0.0007, 0.9989], ["Ga", 0.1682, 0.3365, 0.9999], ["Ga", 0.3409, 0.6667, 0.9983], ["Ga", 0.3343, 0.1715, 0.0015], ["Ga", 0.5075, 0.5044, 0.0011], ["Ga", 0.673, 0.843, 0.0001], ["Ga", 0.4984, 0.9952, 0.0021], ["Ga", 0.6609, 0.3213, 0.9989], ["Ga", 0.8316, 0.665, 0.9997], ["Ga", 0.8384, 0.1696, 0.0002], ["N", 0.1699, 0.668, 0.0119], ["N", 0.3314, 0.0005, 0.0137], ["N", 0.1655, 0.1676, 0.0139], ["N", 0.3362, 0.5001, 0.0139], ["N", 0.5008, 0.8307, 0.0148], ["N", 0.5035, 0.3349, 0.0146], ["N", 0.6715, 0.6738, 0.0143], ["N", 0.8403, 0.0047, 0.0144], ["N", 0.6677, 0.1614, 0.0146], ["N", 0.83, 0.4954, 0.0129], ["N", 0.0012, 0.8328, 0.0128], ["N", 0.0029, 0.3362, 0.0143], ["Ga", 0.1676, 0.6671, 0.0554], ["Ga", 0.3326, 0.9997, 0.0564], ["Ga", 0.1659, 0.1667, 0.0564], ["Ga", 0.3336, 0.5002, 0.0563], ["Ga", 0.5, 0.8322, 0.0567], ["Ga", 0.5011, 0.3338, 0.0567], ["Ga", 0.6676, 0.6681, 0.0565], ["Ga", 0.8344, 0.0006, 0.0565], ["Ga", 0.6673, 0.1664, 0.0567], ["Ga", 0.8327, 0.4991, 0.0558], ["Ga", 0.0004, 0.8335, 0.0558], ["Ga", 0.0005, 0.3337, 0.0565], ["N", 0.0, 0.5, 0.0705], ["N", 0.1667, 0.8333, 0.0705], ["N", 0.0, 0.0, 0.0705], ["N", 0.1667, 0.3333, 0.0705], ["N", 0.3333, 0.6667, 0.0705], ["N", 0.3333, 0.1667, 0.0705], ["N", 0.5, 0.5, 0.0705], ["N", 0.6667, 0.8333, 0.0705], ["N", 0.5, 0.0, 0.0705], ["N", 0.6667, 0.3333, 0.0705], ["N", 0.8333, 0.6667, 0.0705], ["N", 0.8333, 0.1667, 0.0705], ["Ga", 0.0, 0.5, 0.1131], ["Ga", 0.1667, 0.8333, 0.1131], ["Ga", 0.0, 0.0, 0.1131], ["Ga", 0.1667, 0.3333, 0.1131], ["Ga", 0.3333, 0.6667, 0.1131], ["Ga", 0.3333, 0.1667, 0.1131], ["Ga", 0.5, 0.5, 0.1131], ["Ga", 0.6667, 0.8333, 0.1131], ["Ga", 0.5, 0.0, 0.1131], ["Ga", 0.6667, 0.3333, 0.1131], ["Ga", 0.8333, 0.6667, 0.1131], ["Ga", 0.8333, 0.1667, 0.1131], ["N", 0.1667, 0.6667, 0.127], ["N", 0.3333, 1.0, 0.127], ["N", 0.1667, 0.1667, 0.127], ["N", 0.3333, 0.5, 0.127], ["N", 0.5, 0.8333, 0.127], ["N", 0.5, 0.3333, 0.127], ["N", 0.6667, 0.6667, 0.127], ["N", 0.8333, 1.0, 0.127], ["N", 0.6667, 0.1667, 0.127], ["N", 0.8333, 0.5, 0.127], ["N", 0.0, 0.8333, 0.127], ["N", 1.0, 0.3333, 0.127], ["Ga", 0.1667, 0.6667, 0.1697], ["Ga", 0.3333, 1.0, 0.1697], ["Ga", 0.1667, 0.1667, 0.1697], ["Ga", 0.3333, 0.5, 0.1697], ["Ga", 0.5, 0.8333, 0.1697], ["Ga", 0.5, 0.3333, 0.1697], ["Ga", 0.6667, 0.6667, 0.1697], ["Ga", 0.8333, 1.0, 0.1697], ["Ga", 0.6667, 0.1667, 0.1697], ["Ga", 0.8333, 0.5, 0.1697], ["Ga", 0.0, 0.8333, 0.1697], ["Ga", 1.0, 0.3333, 0.1697], ["N", 0.0, 0.5, 0.1836], ["N", 0.1667, 0.8333, 0.1836], ["N", 0.0, 0.0, 0.1836], ["N", 0.1667, 0.3333, 0.1836], ["N", 0.3333, 0.6667, 0.1836], ["N", 0.3333, 0.1667, 0.1836], ["N", 0.5, 0.5, 0.1836], ["N", 0.6667, 0.8333, 0.1836], ["N", 0.5, 0.0, 0.1836], ["N", 0.6667, 0.3333, 0.1836], ["N", 0.8333, 0.6667, 0.1836], ["N", 0.8333, 0.1667, 0.1836], ["Ga", 0.0, 0.5, 0.2262], ["Ga", 0.1667, 0.8333, 0.2262], ["Ga", 0.0, 0.0, 0.2262], ["Ga", 0.1667, 0.3333, 0.2262], ["Ga", 0.3333, 0.6667, 0.2262], ["Ga", 0.3333, 0.1667, 0.2262], ["Ga", 0.5, 0.5, 0.2262], ["Ga", 0.6667, 0.8333, 0.2262], ["Ga", 0.5, 0.0, 0.2262], ["Ga", 0.6667, 0.3333, 0.2262], ["Ga", 0.8333, 0.6667, 0.2262], ["Ga", 0.8333, 0.1667, 0.2262], ["N", 0.1667, 0.6667, 0.2402], ["N", 0.3333, 1.0, 0.2402], ["N", 0.1667, 0.1667, 0.2402], ["N", 0.3333, 0.5, 0.2402], ["N", 0.5, 0.8333, 0.2402], ["N", 0.5, 0.3333, 0.2402], ["N", 0.6667, 0.6667, 0.2402], ["N", 0.8333, 1.0, 0.2402], ["N", 0.6667, 0.1667, 0.2402], ["N", 0.8333, 0.5, 0.2402], ["N", 0.0, 0.8333, 0.2402], ["N", 1.0, 0.3333, 0.2402], ["H", 0.3333, 1.0, 0.2624], ["H", 0.1667, 0.1667, 0.2624], ["H", 0.3333, 0.5, 0.2624], ["H", 0.5, 0.8333, 0.2624], ["H", 0.6667, 0.6667, 0.2624], ["H", 0.6667, 0.1667, 0.2624], ["H", 0.8333, 0.5, 0.2624], ["H", 0.0, 0.8333, 0.2624], ["H", 1.0, 0.3333, 0.2624], ["O", 0.1044, 0.0052, 0.8303], ["Y", 0.7181, 0.8991, 0.8722], ["Y", 0.362, 0.0398, 0.9378], ["O", 0.3291, 0.0086, 0.7063], ["Y", 0.665, 0.0572, 0.9364], ["O", 0.5668, 0.8704, 0.9056], ["O", 0.9961, 0.4976, 0.9589], ["Y", 0.7103, 0.1525, 0.7934], ["O", 0.4891, 0.3347, 0.7133], ["O", 0.9532, 0.3322, 0.708], ["O", 0.6461, 0.809, 0.6542], ["O", 0.9915, 0.8762, 0.7119], ["Be", 0.1838, 0.6935, 0.7788], ["Y", 0.1587, 0.0102, 0.6812], ["Y", 0.9391, 0.245, 0.8528], ["O", 0.4842, 0.8202, 0.7117], ["O", 0.8183, 0.8201, 0.8418], ["Y", 0.8546, 0.5117, 0.8052], ["O", 0.8275, 0.6569, 0.9593], ["O", 0.1399, 0.1782, 0.7066], ["O", 0.7497, 0.7575, 0.9034], ["O", 0.8561, 0.1811, 0.96], ["Y", 0.0035, 0.7345, 0.7418], ["Y", 0.1738, 0.6544, 0.9367], ["O", 0.606, 0.0245, 0.8428], ["O", 0.3184, 0.5085, 0.7198], ["O", 0.0198, 0.8962, 0.8803], ["Y", 0.6626, 0.4878, 0.7387], ["O", 0.6576, 0.3363, 0.65], ["O", 0.1167, 0.2935, 0.7611], ["O", 0.4907, 0.4869, 0.7675], ["Y", 0.01, 0.1674, 0.9336], ["O", 0.8301, 0.0111, 0.6986], ["O", 0.8114, 0.3185, 0.8319], ["O", 0.9441, 0.6566, 0.8408], ["Y", 0.8163, 0.8003, 0.6813], ["O", 0.1698, 0.3374, 0.9593], ["O", 0.4132, 0.1798, 0.8406], ["O", 0.9891, 0.0023, 0.6523], ["Y", 0.4673, 0.8302, 0.8105], ["Be", 0.8038, 0.23, 0.7228], ["O", 0.6284, 0.8337, 0.7814], ["O", 0.6536, 0.4663, 0.8357], ["O", 0.7093, 0.4211, 0.894], ["O", 0.9864, 0.9857, 0.7734], ["O", 0.3006, 0.1923, 0.7827], ["Y", 0.9575, 0.8216, 0.9295], ["Y", 0.4636, 0.6167, 0.6798], ["O", 0.6777, 0.1952, 0.7034], ["Y", 0.8407, 0.4433, 0.6761], ["O", 0.1961, 0.2092, 0.9052], ["Y", 0.5004, 0.3544, 0.8025], ["Y", 0.498, 0.6786, 0.7476], ["Y", 0.9981, 0.2056, 0.6729], ["O", 0.0312, 0.524, 0.6519], ["O", 0.5424, 0.1108, 0.9018], ["Y", 0.8107, 0.8292, 0.7949], ["Y", 0.3709, 0.8979, 0.7387], ["O", 0.4807, 0.0109, 0.7832], ["Y", 0.3097, 0.3103, 0.7379], ["Be", 0.3246, 0.3265, 0.6531], ["O", 0.4631, 0.4658, 0.6503], ["Y", 0.5624, 0.7008, 0.9343], ["O", 0.3437, 0.669, 0.6505], ["Y", 0.8022, 0.4685, 0.9378], ["Y", 0.9549, 0.086, 0.7371], ["O", 0.5236, 0.5195, 0.9615], ["Y", 0.5004, 0.1932, 0.6806], ["Y", 0.7683, 0.6137, 0.8707], ["O", 0.1679, 0.6926, 0.7199], ["O", 0.3248, 0.1857, 0.6512], ["Y", 0.6406, 0.9903, 0.679], ["O", 0.8846, 0.1091, 0.8174], ["O", 0.8136, 0.1642, 0.6499], ["O", 0.1695, 0.8398, 0.956], ["O", 0.0393, 0.5609, 0.7761], ["O", 0.6388, 0.662, 0.7136], ["O", 0.4806, 0.9779, 0.9622], ["Y", 0.6218, 0.2562, 0.8627], ["O", 0.2682, 0.9427, 0.8947], ["O", 0.1629, 0.3376, 0.8419], ["Y", 0.2261, 0.097, 0.872], ["O", 0.1624, 0.8558, 0.6504], ["O", 0.8078, 0.1651, 0.7523], ["O", 0.8551, 0.5499, 0.7165], ["O", 0.1894, 0.3314, 0.6487], ["Y", 0.1145, 0.4751, 0.7392], ["Y", 0.1037, 0.1807, 0.8015], ["O", 0.6513, 0.2844, 0.9595], ["O", 0.4914, 0.0137, 0.652], ["O", 0.6818, 0.8807, 0.9609], ["O", 0.4352, 0.5187, 0.9015], ["O", 0.3237, 0.6937, 0.7735], ["O", 0.3373, 0.1871, 0.9614], ["O", 0.8336, 0.6468, 0.6542], ["O", 0.1901, 0.8359, 0.7721], ["O", 0.2915, 0.8426, 0.8352], ["O", 0.6674, 0.3424, 0.7799], ["Be", 0.9762, 0.8973, 0.8489], ["O", 0.8209, 0.6555, 0.774], ["Y", 0.1128, 0.7448, 0.87], ["Y", 0.2864, 0.0017, 0.8048], ["Y", 0.3264, 0.5395, 0.8673], ["O", 0.9793, 0.6492, 0.9083], ["O", 0.2394, 0.6556, 0.8888], ["O", 0.4943, 0.7322, 0.8496], ["Y", 0.2047, 0.7155, 0.6727], ["Y", 0.3515, 0.3623, 0.937], ["Y", 0.4376, 0.9088, 0.8761], ["O", 0.0035, 0.9991, 0.9579], ["O", 0.8611, 0.1133, 0.893], ["O", 0.3516, 0.6624, 0.9578]]}, "structure_after_r2scan": {"lattice_angstrom": [[9.567, 5.524, 0.0], [-9.567, 5.524, 0.0], [0.0, 0.0, 45.923]], "sites_fractional": [["Ga", 0.0031, 0.492, 0.6116], ["Ga", 0.1596, 0.8328, 0.612], ["Ga", 0.9935, 0.9967, 0.612], ["Ga", 0.1668, 0.3322, 0.6084], ["Ga", 0.3312, 0.6668, 0.6116], ["Ga", 0.3305, 0.1627, 0.6094], ["Ga", 0.4986, 0.4965, 0.6102], ["Ga", 0.6617, 0.827, 0.6128], ["Ga", 0.4946, 0.9997, 0.6123], ["Ga", 0.6688, 0.3337, 0.6124], ["Ga", 0.8342, 0.6644, 0.6122], ["Ga", 0.8238, 0.1597, 0.6091], ["N", 0.1642, 0.6663, 0.598], ["N", 0.3288, 0.9965, 0.5971], ["N", 0.1632, 0.1617, 0.5965], ["N", 0.3336, 0.502, 0.5965], ["N", 0.4993, 0.8342, 0.5982], ["N", 0.5002, 0.3305, 0.5972], ["N", 0.6654, 0.6632, 0.5981], ["N", 0.8262, 0.9923, 0.5971], ["N", 0.6597, 0.1651, 0.5968], ["N", 0.8363, 0.4981, 0.598], ["N", 0.9956, 0.8322, 0.5971], ["N", 0.9968, 0.3249, 0.5961], ["Ga", 0.1663, 0.6669, 0.5551], ["Ga", 0.3329, 0.9992, 0.5546], ["Ga", 0.1657, 0.1652, 0.5542], ["Ga", 0.3338, 0.5011, 0.5542], ["Ga", 0.5005, 0.834, 0.5552], ["Ga", 0.5008, 0.3331, 0.5545], ["Ga", 0.6672, 0.6669, 0.555], ["Ga", 0.8325, 0.9984, 0.5547], ["Ga", 0.6651, 0.1666, 0.5546], ["Ga", 0.8338, 0.4999, 0.5552], ["Ga", 0.9995, 0.8333, 0.5549], ["Ga", 0.9994, 0.3325, 0.554], ["N", 0.0, 0.5, 0.5405], ["N", 0.1667, 0.8333, 0.5405], ["N", 0.0, 0.0, 0.5405], ["N", 0.1667, 0.3333, 0.5405], ["N", 0.3333, 0.6667, 0.5405], ["N", 0.3333, 0.1667, 0.5405], ["N", 0.5, 0.5, 0.5405], ["N", 0.6667, 0.8333, 0.5405], ["N", 0.5, 0.0, 0.5405], ["N", 0.6667, 0.3333, 0.5405], ["N", 0.8333, 0.6667, 0.5405], ["N", 0.8333, 0.1667, 0.5405], ["Ga", 0.0, 0.5, 0.4979], ["Ga", 0.1667, 0.8333, 0.4979], ["Ga", 0.0, 0.0, 0.4979], ["Ga", 0.1667, 0.3333, 0.4979], ["Ga", 0.3333, 0.6667, 0.4979], ["Ga", 0.3333, 0.1667, 0.4979], ["Ga", 0.5, 0.5, 0.4979], ["Ga", 0.6667, 0.8333, 0.4979], ["Ga", 0.5, 0.0, 0.4979], ["Ga", 0.6667, 0.3333, 0.4979], ["Ga", 0.8333, 0.6667, 0.4979], ["Ga", 0.8333, 0.1667, 0.4979], ["N", 0.1667, 0.6667, 0.4839], ["N", 0.3333, 1.0, 0.4839], ["N", 0.1667, 0.1667, 0.4839], ["N", 0.3333, 0.5, 0.4839], ["N", 0.5, 0.8333, 0.4839], ["N", 0.5, 0.3333, 0.4839], ["N", 0.6667, 0.6667, 0.4839], ["N", 0.8333, 1.0, 0.4839], ["N", 0.6667, 0.1667, 0.4839], ["N", 0.8333, 0.5, 0.4839], ["N", 0.0, 0.8333, 0.4839], ["N", 1.0, 0.3333, 0.4839], ["Ga", 0.1667, 0.6667, 0.4413], ["Ga", 0.3333, 1.0, 0.4413], ["Ga", 0.1667, 0.1667, 0.4413], ["Ga", 0.3333, 0.5, 0.4413], ["Ga", 0.5, 0.8333, 0.4413], ["Ga", 0.5, 0.3333, 0.4413], ["Ga", 0.6667, 0.6667, 0.4413], ["Ga", 0.8333, 1.0, 0.4413], ["Ga", 0.6667, 0.1667, 0.4413], ["Ga", 0.8333, 0.5, 0.4413], ["Ga", 0.0, 0.8333, 0.4413], ["Ga", 1.0, 0.3333, 0.4413], ["N", 0.0, 0.5, 0.4274], ["N", 0.1667, 0.8333, 0.4274], ["N", 0.0, 0.0, 0.4274], ["N", 0.1667, 0.3333, 0.4274], ["N", 0.3333, 0.6667, 0.4274], ["N", 0.3333, 0.1667, 0.4274], ["N", 0.5, 0.5, 0.4274], ["N", 0.6667, 0.8333, 0.4274], ["N", 0.5, 0.0, 0.4274], ["N", 0.6667, 0.3333, 0.4274], ["N", 0.8333, 0.6667, 0.4274], ["N", 0.8333, 0.1667, 0.4274], ["Ga", 0.0, 0.5, 0.3847], ["Ga", 0.1667, 0.8333, 0.3847], ["Ga", 0.0, 0.0, 0.3847], ["Ga", 0.1667, 0.3333, 0.3847], ["Ga", 0.3333, 0.6667, 0.3847], ["Ga", 0.3333, 0.1667, 0.3847], ["Ga", 0.5, 0.5, 0.3847], ["Ga", 0.6667, 0.8333, 0.3847], ["Ga", 0.5, 0.0, 0.3847], ["Ga", 0.6667, 0.3333, 0.3847], ["Ga", 0.8333, 0.6667, 0.3847], ["Ga", 0.8333, 0.1667, 0.3847], ["N", 0.1667, 0.6667, 0.3708], ["N", 0.3333, 1.0, 0.3708], ["N", 0.1667, 0.1667, 0.3708], ["N", 0.3333, 0.5, 0.3708], ["N", 0.5, 0.8333, 0.3708], ["N", 0.5, 0.3333, 0.3708], ["N", 0.6667, 0.6667, 0.3708], ["N", 0.8333, 1.0, 0.3708], ["N", 0.6667, 0.1667, 0.3708], ["N", 0.8333, 0.5, 0.3708], ["N", 0.0, 0.8333, 0.3708], ["N", 1.0, 0.3333, 0.3708], ["H", 0.3333, 1.0, 0.3486], ["H", 0.1667, 0.1667, 0.3486], ["H", 0.3333, 0.5, 0.3486], ["H", 0.5, 0.8333, 0.3486], ["H", 0.6667, 0.6667, 0.3486], ["H", 0.6667, 0.1667, 0.3486], ["H", 0.8333, 0.5, 0.3486], ["H", 0.0, 0.8333, 0.3486], ["H", 1.0, 0.3333, 0.3486], ["Ga", 0.9999, 0.5002, 0.9991], ["Ga", 0.1676, 0.837, 0.9982], ["Ga", 0.0026, 0.0027, 0.9993], ["Ga", 0.1698, 0.3391, 0.9998], ["Ga", 0.3411, 0.6688, 0.998], ["Ga", 0.3362, 0.1752, 0.0016], ["Ga", 0.5093, 0.5078, 0.0007], ["Ga", 0.6731, 0.8461, 0.0002], ["Ga", 0.4979, 0.9971, 0.0019], ["Ga", 0.6632, 0.3237, 0.9989], ["Ga", 0.8329, 0.6689, 0.9998], ["Ga", 0.8397, 0.1714, 0.0005], ["N", 0.1705, 0.6701, 0.0117], ["N", 0.3317, 0.0032, 0.0137], ["N", 0.1668, 0.1704, 0.0139], ["N", 0.3378, 0.5027, 0.0136], ["N", 0.5005, 0.8329, 0.0147], ["N", 0.506, 0.3385, 0.0143], ["N", 0.6724, 0.6768, 0.0141], ["N", 0.8412, 0.0066, 0.0146], ["N", 0.6683, 0.1628, 0.0144], ["N", 0.8312, 0.4984, 0.0126], ["N", 0.0023, 0.8352, 0.013], ["N", 0.0045, 0.3391, 0.0141], ["Ga", 0.1677, 0.6673, 0.0554], ["Ga", 0.3325, 0.0, 0.0564], ["Ga", 0.166, 0.1671, 0.0564], ["Ga", 0.3338, 0.5005, 0.0561], ["Ga", 0.4998, 0.8325, 0.0567], ["Ga", 0.5015, 0.3345, 0.0566], ["Ga", 0.6677, 0.6684, 0.0564], ["Ga", 0.8344, 0.0008, 0.0566], ["Ga", 0.6672, 0.1664, 0.0567], ["Ga", 0.8328, 0.4995, 0.0557], ["Ga", 0.0004, 0.8338, 0.056], ["Ga", 0.0008, 0.3342, 0.0565], ["N", 0.0, 0.5, 0.0705], ["N", 0.1667, 0.8333, 0.0705], ["N", 0.0, 0.0, 0.0705], ["N", 0.1667, 0.3333, 0.0705], ["N", 0.3333, 0.6667, 0.0705], ["N", 0.3333, 0.1667, 0.0705], ["N", 0.5, 0.5, 0.0705], ["N", 0.6667, 0.8333, 0.0705], ["N", 0.5, 0.0, 0.0705], ["N", 0.6667, 0.3333, 0.0705], ["N", 0.8333, 0.6667, 0.0705], ["N", 0.8333, 0.1667, 0.0705], ["Ga", 0.0, 0.5, 0.1131], ["Ga", 0.1667, 0.8333, 0.1131], ["Ga", 0.0, 0.0, 0.1131], ["Ga", 0.1667, 0.3333, 0.1131], ["Ga", 0.3333, 0.6667, 0.1131], ["Ga", 0.3333, 0.1667, 0.1131], ["Ga", 0.5, 0.5, 0.1131], ["Ga", 0.6667, 0.8333, 0.1131], ["Ga", 0.5, 0.0, 0.1131], ["Ga", 0.6667, 0.3333, 0.1131], ["Ga", 0.8333, 0.6667, 0.1131], ["Ga", 0.8333, 0.1667, 0.1131], ["N", 0.1667, 0.6667, 0.127], ["N", 0.3333, 1.0, 0.127], ["N", 0.1667, 0.1667, 0.127], ["N", 0.3333, 0.5, 0.127], ["N", 0.5, 0.8333, 0.127], ["N", 0.5, 0.3333, 0.127], ["N", 0.6667, 0.6667, 0.127], ["N", 0.8333, 1.0, 0.127], ["N", 0.6667, 0.1667, 0.127], ["N", 0.8333, 0.5, 0.127], ["N", 0.0, 0.8333, 0.127], ["N", 1.0, 0.3333, 0.127], ["Ga", 0.1667, 0.6667, 0.1697], ["Ga", 0.3333, 1.0, 0.1697], ["Ga", 0.1667, 0.1667, 0.1697], ["Ga", 0.3333, 0.5, 0.1697], ["Ga", 0.5, 0.8333, 0.1697], ["Ga", 0.5, 0.3333, 0.1697], ["Ga", 0.6667, 0.6667, 0.1697], ["Ga", 0.8333, 1.0, 0.1697], ["Ga", 0.6667, 0.1667, 0.1697], ["Ga", 0.8333, 0.5, 0.1697], ["Ga", 0.0, 0.8333, 0.1697], ["Ga", 1.0, 0.3333, 0.1697], ["N", 0.0, 0.5, 0.1836], ["N", 0.1667, 0.8333, 0.1836], ["N", 0.0, 0.0, 0.1836], ["N", 0.1667, 0.3333, 0.1836], ["N", 0.3333, 0.6667, 0.1836], ["N", 0.3333, 0.1667, 0.1836], ["N", 0.5, 0.5, 0.1836], ["N", 0.6667, 0.8333, 0.1836], ["N", 0.5, 0.0, 0.1836], ["N", 0.6667, 0.3333, 0.1836], ["N", 0.8333, 0.6667, 0.1836], ["N", 0.8333, 0.1667, 0.1836], ["Ga", 0.0, 0.5, 0.2262], ["Ga", 0.1667, 0.8333, 0.2262], ["Ga", 0.0, 0.0, 0.2262], ["Ga", 0.1667, 0.3333, 0.2262], ["Ga", 0.3333, 0.6667, 0.2262], ["Ga", 0.3333, 0.1667, 0.2262], ["Ga", 0.5, 0.5, 0.2262], ["Ga", 0.6667, 0.8333, 0.2262], ["Ga", 0.5, 0.0, 0.2262], ["Ga", 0.6667, 0.3333, 0.2262], ["Ga", 0.8333, 0.6667, 0.2262], ["Ga", 0.8333, 0.1667, 0.2262], ["N", 0.1667, 0.6667, 0.2402], ["N", 0.3333, 1.0, 0.2402], ["N", 0.1667, 0.1667, 0.2402], ["N", 0.3333, 0.5, 0.2402], ["N", 0.5, 0.8333, 0.2402], ["N", 0.5, 0.3333, 0.2402], ["N", 0.6667, 0.6667, 0.2402], ["N", 0.8333, 1.0, 0.2402], ["N", 0.6667, 0.1667, 0.2402], ["N", 0.8333, 0.5, 0.2402], ["N", 0.0, 0.8333, 0.2402], ["N", 1.0, 0.3333, 0.2402], ["H", 0.3333, 1.0, 0.2624], ["H", 0.1667, 0.1667, 0.2624], ["H", 0.3333, 0.5, 0.2624], ["H", 0.5, 0.8333, 0.2624], ["H", 0.6667, 0.6667, 0.2624], ["H", 0.6667, 0.1667, 0.2624], ["H", 0.8333, 0.5, 0.2624], ["H", 0.0, 0.8333, 0.2624], ["H", 1.0, 0.3333, 0.2624], ["O", 0.1035, 0.0071, 0.8291], ["Y", 0.7312, 0.9233, 0.8718], ["Y", 0.3568, 0.044, 0.9374], ["O", 0.3218, 0.0029, 0.7044], ["Y", 0.6663, 0.0718, 0.9371], ["O", 0.5744, 0.8881, 0.9054], ["O", 0.9962, 0.5042, 0.9584], ["Y", 0.7227, 0.1722, 0.7977], ["O", 0.4851, 0.3305, 0.7153], ["O", 0.9183, 0.3296, 0.7097], ["O", 0.6412, 0.8009, 0.6544], ["O", 0.9917, 0.9016, 0.7135], ["Be", 0.1949, 0.7172, 0.775], ["Y", 0.151, 0.0253, 0.6802], ["Y", 0.9544, 0.2741, 0.8553], ["O", 0.4636, 0.8295, 0.7111], ["O", 0.8135, 0.831, 0.8412], ["Y", 0.8577, 0.5338, 0.8045], ["O", 0.8326, 0.6669, 0.9593], ["O", 0.1372, 0.1973, 0.7055], ["O", 0.7535, 0.7731, 0.9035], ["O", 0.8599, 0.1838, 0.9605], ["Y", 0.0114, 0.7504, 0.7396], ["Y", 0.1736, 0.6591, 0.9361], ["O", 0.6136, 0.0464, 0.8436], ["O", 0.3083, 0.5143, 0.7198], ["O", 0.0176, 0.8936, 0.879], ["Y", 0.6573, 0.5034, 0.7391], ["O", 0.6808, 0.3444, 0.653], ["O", 0.1115, 0.3007, 0.7612], ["O", 0.486, 0.4984, 0.7677], ["Y", 0.0137, 0.1719, 0.9343], ["O", 0.8246, 0.0187, 0.6993], ["O", 0.8258, 0.3486, 0.834], ["O", 0.9513, 0.7019, 0.8378], ["Y", 0.8122, 0.7989, 0.6831], ["O", 0.1747, 0.343, 0.959], ["O", 0.413, 0.1909, 0.8405], ["O", 0.9803, 0.9983, 0.6522], ["Y", 0.4681, 0.8436, 0.8103], ["Be", 0.7789, 0.2137, 0.7253], ["O", 0.6231, 0.8411, 0.7806], ["O", 0.6564, 0.4839, 0.8355], ["O", 0.7026, 0.4353, 0.8944], ["O", 0.9784, 0.9974, 0.7748], ["O", 0.2999, 0.2033, 0.7825], ["Y", 0.9624, 0.8293, 0.9291], ["Y", 0.4505, 0.6101, 0.679], ["O", 0.6293, 0.1426, 0.7111], ["Y", 0.8765, 0.504, 0.6747], ["O", 0.2002, 0.203, 0.9064], ["Y", 0.4996, 0.3653, 0.8029], ["Y", 0.4835, 0.6859, 0.7473], ["Y", 0.9919, 0.24, 0.6721], ["O", 0.0129, 0.4577, 0.6506], ["O", 0.5384, 0.1239, 0.9017], ["Y", 0.8027, 0.8323, 0.7943], ["Y", 0.4434, 0.9829, 0.739], ["O", 0.4943, 0.0374, 0.7864], ["Y", 0.304, 0.3208, 0.7385], ["Be", 0.3255, 0.325, 0.6528], ["O", 0.4642, 0.4642, 0.6505], ["Y", 0.5635, 0.7126, 0.9337], ["O", 0.3374, 0.6781, 0.6519], ["Y", 0.8007, 0.4778, 0.9378], ["Y", 0.9548, 0.0917, 0.7363], ["O", 0.5273, 0.5284, 0.9609], ["Y", 0.5073, 0.204, 0.6802], ["Y", 0.769, 0.6305, 0.8714], ["O", 0.1144, 0.6581, 0.7112], ["O", 0.3304, 0.187, 0.6512], ["Y", 0.6417, 0.9846, 0.6772], ["O", 0.8902, 0.1328, 0.821], ["O", 0.8012, 0.1415, 0.6485], ["O", 0.1681, 0.8432, 0.956], ["O", 0.0433, 0.5884, 0.7734], ["O", 0.6212, 0.6688, 0.7133], ["O", 0.4784, 0.9861, 0.9619], ["Y", 0.6215, 0.2715, 0.8631], ["O", 0.2641, 0.9381, 0.8946], ["O", 0.1719, 0.3518, 0.8425], ["Y", 0.2199, 0.0936, 0.8712], ["O", 0.1565, 0.8548, 0.6519], ["O", 0.7993, 0.1637, 0.7552], ["O", 0.8364, 0.5954, 0.7127], ["O", 0.1898, 0.3261, 0.6486], ["Y", 0.0996, 0.4791, 0.7373], ["Y", 0.0998, 0.1882, 0.8021], ["O", 0.6599, 0.289, 0.9594], ["O", 0.4788, 0.0057, 0.6529], ["O", 0.6784, 0.8885, 0.9613], ["O", 0.4387, 0.5286, 0.9011], ["O", 0.3248, 0.702, 0.7749], ["O", 0.3437, 0.1964, 0.9616], ["O", 0.8408, 0.6621, 0.6522], ["O", 0.2159, 0.8635, 0.7666], ["O", 0.2925, 0.8553, 0.8351], ["O", 0.6723, 0.3613, 0.7808], ["Be", 0.9743, 0.8752, 0.8457], ["O", 0.8241, 0.6686, 0.7726], ["Y", 0.1146, 0.7482, 0.8693], ["Y", 0.2834, 0.0107, 0.8037], ["Y", 0.336, 0.5525, 0.8663], ["O", 0.9757, 0.6505, 0.9071], ["O", 0.232, 0.6493, 0.8879], ["O", 0.4989, 0.7527, 0.8499], ["Y", 0.2754, 0.798, 0.6793], ["Y", 0.3568, 0.3695, 0.9363], ["Y", 0.444, 0.9232, 0.8757], ["O", 0.0047, 0.0018, 0.9583], ["O", 0.8715, 0.1351, 0.8935], ["O", 0.3509, 0.6684, 0.9574]]}, "definitions": "The barrier for holes is the channel's valence edge less the insulator's, and that for electrons is the insulator's conduction edge less the channel's. By our own rule, the glass's valence edge passes over one filled level for every 20 anions, which in oxides usually puts it 0.2 to 0.7 eV under the highest, and with nitrogen can put it further. Its conduction edge passes over up to as many empty levels that are spread over fewer than ten atoms.", "run_times": ["r²SCAN and HSE06 on the channel's crystal (4 atoms): 11 s on 16 vCPUs (Intel Xeon).", "melt, quench and vibrations of the glass with PET-MAD, 6 runs (98 atoms): 965 to 1,027 s each on 4 vCPUs (Intel Xeon).", "r²SCAN relaxation of the glass in the DFT code, 6 runs (98 atoms): 163 to 1,321 s each on 16 vCPUs (AMD EPYC, Intel Xeon).", "levels of the glass in the DFT code, once with HSE06 and twice with dielectric-dependent PBE0, 6 runs (98 atoms): 182 to 1,162 s each on 16 vCPUs (AMD EPYC, Intel Xeon).", "melt and quench of the insulator on the channel with PET-MAD, 10 runs (280 atoms): 864 to 1,283 s each on 16 vCPUs (AMD EPYC, Intel Xeon).", "r²SCAN relaxation of the stack in the DFT code, 10 runs (370 atoms): 314 to 1,028 s each on 16 vCPUs (AMD EPYC, Intel Xeon)."]}